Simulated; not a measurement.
{"series": "Ta on Ti's site in different crystals", "what_changes": "the host, in order of its band gap", "about": "These values are gathered from the members' own records, and the series may have further members that aren't given here. A pair of members is compared in the methods that have both. The methods disagree on it if two put it in opposite orders, each by more than any stated margin, and it's otherwise too close to tell if one is within that margin. Signs are counted likewise. A percentage is null where the mean size is within the margin. Agreement between methods doesn't show that they're right.", "quantities": [{"quantity": "the donor level, at which it stops being positive, in eV below the conduction-band bottom", "methods_and_checks": ["Each member is one guest atom in a supercell at one k-point, corrected for the cell's size, and usually by a larger cell in r²SCAN, which in narrow gaps has four. With VASP its structures were searched for in PBEsol and relaxed in r²SCAN, with rVV10 where that is named. The hybrids HSE06 and DD-RSH-CAM, in our DFT code, start mainly from those and from each other's, and r²SCAN's levels are set against HSE06's band edges, so the three aren't independent. Spin–orbit coupling is left out. Where an element has several sites, members may be on different ones. A value that isn't settled is left out, and the members' own records have further doubts. On 104 measured levels r²SCAN was 14% of the gap off on average, which passed our mark. It missed on 3d metals on a site and in Ge. On 105 measured levels HSE06 was 13% of the gap off on average, which passed our mark. It missed on 3d metals on a site, on interstitials and in Ge. On 98 measured levels DD-RSH-CAM was 16% of the gap off on average, which passed our mark. It missed on 3d metals on a site, on interstitials, in Ge, on single acceptors, on interstitial hydrogen and on 3d metals. The tests of the method as it's run here weren't blind: the calculation, and our rules for which values count, were refined after results on those cases had been seen, though nothing was fitted to them. In earlier blind tests against measurement, all three passed our mark on hydrogen and missed it on single donors, and r²SCAN passed it on 3d metals and missed it on single acceptors. A level in the gap is never negative, so the tally of signs says nothing here."], "members": [{"member": "PbTiO3 (P4mm)", "note": "It rests on a trapped carrier's orbital in r²SCAN.", "r²SCAN": 0.17, "HSE06": 0.35, "DD-RSH-CAM": 1.05}, {"member": "TiO2 (P4_2/mnm)", "note": "It rests on a trapped carrier's orbital in r²SCAN.", "r²SCAN": 0.16, "HSE06": 0.24, "DD-RSH-CAM": 0.71}, {"member": "BaTiO3 (P4mm)", "note": "A hydrogen-like model gives it in r²SCAN and HSE06. The host is probably unstable at 0 K.", "r²SCAN": 0.0, "HSE06": 0.0, "DD-RSH-CAM": 0.74}, {"member": "SrTiO3 (Pm-3m)", "note": "A hydrogen-like model gives it in each method. The host is probably unstable at 0 K.", "r²SCAN": 0.0, "HSE06": 0.0, "DD-RSH-CAM": 0.0}, {"member": "TiO2 (I4_1/amd)", "note": "A hydrogen-like model gives it in each method.", "r²SCAN": 0.0, "HSE06": 0.0, "DD-RSH-CAM": 0.0}, {"member": "BaTiO3 (R3m)", "note": "It rests on a trapped carrier's orbital in r²SCAN.", "r²SCAN": 0.43, "HSE06": 0.73, "DD-RSH-CAM": 1.46}, {"member": "Pb2ZrTiO6 (R3m)", "note": "None is counted, though there may be one, in r²SCAN. It isn't settled in HSE06 and DD-RSH-CAM."}], "agreement": {"margin": 0.05, "all methods": {"on_each_member's_sign": {"agree": 3, "disagree": 0, "too_close_to_tell": 3}, "on_each_pair's_order": {"agree": 10, "disagree": 0, "too_close_to_tell": 5}}, "HSE06 against r²SCAN": {"on_each_member's_sign": {"agree": 3, "disagree": 0, "too_close_to_tell": 3}, "on_each_pair's_order": {"agree": 11, "disagree": 0, "too_close_to_tell": 4}, "mean_difference": 0.0933, "mean_absolute_difference_as_percent_of_the_mean_size": 73.7, "mean_absolute_difference_in_changes_between_members_as_percent_of_their_mean_size": 75.2}, "DD-RSH-CAM against r²SCAN": {"on_each_member's_sign": {"agree": 3, "disagree": 0, "too_close_to_tell": 3}, "on_each_pair's_order": {"agree": 10, "disagree": 0, "too_close_to_tell": 5}, "mean_difference": 0.533, "mean_absolute_difference_as_percent_of_the_mean_size": 421.1, "mean_absolute_difference_in_changes_between_members_as_percent_of_their_mean_size": 283.0}}}, {"quantity": "formation energy from the elements at 0 K, with the Fermi level in mid-gap, in eV", "methods_and_checks": ["The guest comes from its element at 0 K, and any atom that it replaces returns to its own, so no compound limits their chemical potentials. The Fermi level is in the middle of HSE06's gap, and each method has its own lowest charge there. The elements have r²SCAN's structures and magnetic orders in each method, but for weak moments and moves worth under 0.05 eV, and any change that r²SCAN found in a larger supercell is added in each. Unless it's noted otherwise, the r²SCAN and rev-vdW-DF2 values are VASP's, shifted by our DFT code's difference from it on single points in r²SCAN. The HSE06 value comes from the same code and supercells as its levels, with no dispersion forces. The rev-vdW-DF2 value comes from single points in VASP on r²SCAN's structures and spins, at each charge within 0.5 eV of the lowest in r²SCAN. HSE06's and rev-vdW-DF2's formation energies haven't been checked against measurements."], "members": [{"member": "PbTiO3 (P4mm)", "note": "HSE06's value rests on elemental Ta and Ti, and a hybrid is poorly suited to a metal with partly filled d bands.", "r²SCAN": 0.07, "HSE06": 0.11, "rev-vdW-DF2": 0.22}, {"member": "TiO2 (P4_2/mnm)", "note": "HSE06's value rests on elemental Ta and Ti, and a hybrid is poorly suited to a metal with partly filled d bands.", "r²SCAN": -0.57, "HSE06": -0.66, "rev-vdW-DF2": -0.42}, {"member": "BaTiO3 (P4mm)", "note": "HSE06's value rests on elemental Ta and Ti, and a hybrid is poorly suited to a metal with partly filled d bands. The host is probably unstable at 0 K.", "r²SCAN": -0.88, "HSE06": -0.83, "rev-vdW-DF2": -0.72}, {"member": "SrTiO3 (Pm-3m)", "note": "HSE06's value rests on elemental Ta and Ti, and a hybrid is poorly suited to a metal with partly filled d bands. The host is probably unstable at 0 K.", "r²SCAN": -0.76, "HSE06": -0.81, "rev-vdW-DF2": -0.59}, {"member": "TiO2 (I4_1/amd)", "note": "HSE06's value rests on elemental Ta and Ti, and a hybrid is poorly suited to a metal with partly filled d bands.", "r²SCAN": -0.96, "HSE06": -1.05, "rev-vdW-DF2": -0.79}, {"member": "BaTiO3 (R3m)", "note": "HSE06's value rests on elemental Ta and Ti, and a hybrid is poorly suited to a metal with partly filled d bands.", "r²SCAN": -0.78, "HSE06": -0.64, "rev-vdW-DF2": -0.63}, {"member": "Pb2ZrTiO6 (R3m)", "note": "HSE06's value rests on elemental Ta and Ti, and a hybrid is poorly suited to a metal with partly filled d bands.", "r²SCAN": -0.36, "HSE06": -0.34, "rev-vdW-DF2": -0.2}], "agreement": {"margin": 0.1, "all methods": {"on_each_member's_sign": {"agree": 6, "disagree": 0, "too_close_to_tell": 1}, "on_each_pair's_order": {"agree": 16, "disagree": 0, "too_close_to_tell": 5}}, "HSE06 against r²SCAN": {"on_each_member's_sign": {"agree": 6, "disagree": 0, "too_close_to_tell": 1}, "on_each_pair's_order": {"agree": 16, "disagree": 0, "too_close_to_tell": 5}, "mean_difference": 0.00286, "mean_absolute_difference_as_percent_of_the_mean_size": 11.0, "mean_absolute_difference_in_changes_between_members_as_percent_of_their_mean_size": 24.4}, "rev-vdW-DF2 against r²SCAN": {"on_each_member's_sign": {"agree": 6, "disagree": 0, "too_close_to_tell": 1}, "on_each_pair's_order": {"agree": 18, "disagree": 0, "too_close_to_tell": 3}, "mean_difference": 0.159, "mean_absolute_difference_as_percent_of_the_mean_size": 25.3, "mean_absolute_difference_in_changes_between_members_as_percent_of_their_mean_size": 2.5}}}]}